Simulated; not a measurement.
{"step": "Ir(C2H5)Cl2* → IrCl2* + C2H5*", "face": "Ir(111)", "about": "Part of a network of reactions for the thermal atomic layer deposition of Ir on itself. The slab was cut from the crystal at rev-vdW-DF2's lattice (a = 3.859 Å), and is 11.1 Å thick, with its lowest 67% of atoms held. In rev-vdW-DF2's tests of this slab with Cl, CO and an adatom, a finer k-mesh than the energies' moved an energy of adsorption by up to 0.02 eV (1.0%), a wider cell (where the site was the same) by 0.05 eV (2.3%), and more held layers by 0.06 eV (2.9%), where the percentages are of those energies' mean size.", "method": "Plane-wave PAW DFT in our DFT code. rev-vdW-DF2 made the structures and vibrations, from starts that learned potentials proposed, and r²SCAN+rVV10, optB88-vdW and RPBE are single points on those structures. optB88-vdW is close kin to rev-vdW-DF2, so their agreement shows little, and RPBE has no dispersion, so it binds large fragments too weakly. A star marks what is adsorbed. Each fragment is alone in its cell on a clean face, where a film that grows is crowded and rough. Energies are electronic, with no zero-point energy unless they say so. The slab is Ir96, with its lowest 64 atoms held, in a cell of 1.03 nm² by 30 Å, with a dipole correction. Its k-mesh is 2×2 shifted for structures and 3×3 shifted for energies, which are extrapolated from a Gaussian smearing of 0.2 eV. Each energy had a search for lower electronic states. rev-vdW-DF2's also tested for a magnet, and the other methods have spin only where it found one. Wavenumbers are with the slab held still, so by the reduced mass the stretch of a bond to one of its atoms is too low, by up to about half where that atom is much the lighter. Reactants and products are each at their lowest found, and apart, from runs that aren't among those timed here. Atoms count as bonded within 1.22 times the sum of their covalent radii plus 0.1 Å, and hollows of different stacking aren't told apart.", "search": "The learned potential PET-MAD began 18 scans and 40 guesses with the bonds half made, and refined the lowest, which it also tried at 24 other places. Another learned potential climbed from 32 copies of the lowest tops. DFT tried 1 of the lowest paths, and a lower one may exist. Moves between sites and conformers are taken to be faster than the step. One calculator jumped between all these structures, which is the likely cause of any warning on its trajectory's energy.", "known_errors": ["Against 15 barriers of small molecules on Ru, Rh, Ir and NiAl, derived from measurements (three are those of functionals that match molecular beams, one of them RPBE), the mean absolute error was 0.41 eV (46% of the mean size) in rev-vdW-DF2, 0.50 (55%) in r²SCAN+rVV10, 0.35 (39%) in optB88-vdW and 0.16 (18%) in RPBE. On average rev-vdW-DF2 put the 7 from the gas 0.56 eV (77%) too low, the 5 splittings on the surface 0.29 eV (31%) too low and the 3 recombinations 0.28 eV (22%) too high. In rev-vdW-DF2, 29 differences between them of over 0.2 eV (0.87 on average) were 58% off, and 86% had the right sign. So rev-vdW-DF2 missed our pass mark (0.2 eV and 25%, with differences under 50% off and 85% right in sign). RPBE met it. Trends between faces are barely tested. No measured case had a halogen, a precursor or a large ligand, or was on Mo or a silicide.", "In all 26 whole reactions that were checked against tabulated enthalpies (of metal halides, carbonyls and RuO₄), all four methods put the way from the gaseous precursor to the film too far uphill, by a mean 1.6 to 1.9 eV a molecule (47% to 57% of the mean size). Their spread doesn't show this error, and how it's shared among the steps is unknown.", "A random 162 steps were searched again on PET-MAD alone, about three times as hard and from another seed. In rev-vdW-DF2 its top was over 0.1 eV lower (about 14% of a typical barrier) in 24, and that much higher in 11. Only 10 of the lower ones were converged saddles that lead to the products, and those were at most 0.5 eV lower.", "As a test of the program alone, VASP made r²SCAN+rVV10 single points on the same structures for 1099 steps of smaller fragments without spin. Its barriers differed from our DFT code's by a mean 0.004 eV (0.6% of their mean size), and by at most 0.03."], "outcome": "On the lowest proposed path DFT couldn't converge this step's saddle, so the barrier is only an estimate, which may be too high or too low. The top is no stationary point: DFT relaxed it with its reacting coordinates held where PET-MAD's path was highest, and with springs on any other bond within the adsorbate that was about to part. ", "reaction_energy_eV": {"rev-vdW-DF2": -0.18, "r²SCAN+rVV10": -0.14, "optB88-vdW": -0.23, "RPBE": -0.21, "range": "0.09 eV, 47% of their mean size (0.09 eV without RPBE)", "signs": "agree"}, "in_rev-vdW-DF2": {"apart": {"Ir(C2H5)Cl2*": "Ir to 3 Ir; Cl to 1 Ir (×2)", "IrCl2*": "Ir to 3 Ir; Cl to 1 Ir", "C2H5*": "C to 1 Ir"}, "at_the_top": {"bonds_to_the_slab_Å": {"Ir1–Ir(s)": [2.46, 2.54, 2.67], "C2–Ir(s)": [2.14], "Cl9–Ir(s)": [2.39]}, "own_bonds_Å": {"C2–C5": 1.52, "Ir1–Cl9": 2.41, "Ir1–Cl10": 2.28}, "bader_charge_e": -0.3, "bader_charges_e": {"Ir1": 0.43, "C2": -0.18, "C5": 0.03, "Cl9": -0.3, "Cl10": -0.4}, "work_function_eV": {"clean": 5.75, "with_it": 5.68}, "d_band_centre_of_the_bonded_atoms_when_clean_eV": -2.13, "largest_move_of_a_slab_atom_Å": 0.26, "wavenumbers_cm-1": "112i 38 68 90 93 115 129 142 199 218 223 251 254 338 405 470 856 927 1002 1130 1137 1322 1351 1389 1410 2478 2815 2834 2947 3011", "structure_Å": "Ir1 0.00 0.00 2.04; C2 -0.40 2.59 2.27; H3 -1.01 1.90 2.90; H4 -1.19 3.38 2.07; C5 0.76 3.20 3.02; H6 1.14 4.10 2.49; H7 1.61 2.51 3.14; H8 0.44 3.52 4.03; Cl9 -0.02 -2.38 2.40; Cl10 0.38 0.09 4.29; Ir(s) -1.51 -0.42 0.05; Ir(s) 1.36 -0.43 0.03; Ir(s) -0.06 1.98 0.25; Ir(s) -0.08 -2.81 0.06"}}, "notes_on_the_results": {"doubts": ["IrCl2* is 0.15 eV higher in rev-vdW-DF2 in the lowest pose found with no bond past the usual limit."]}, "run_times": ["a search for a fragment's poses with the learned potential PET-MAD (106 atoms): 1,029 s on 16 vCPUs (AMD EPYC).", "a search for a step's saddles with the learned potential PET-MAD (106 atoms): 2,208 s on 16 vCPUs (AMD EPYC).", "rev-vdW-DF2 search for a saddle and its ends in our DFT code, with the learned potential PET-MAD choosing the steps (106 atoms): 7,761 s on 16 vCPUs (Intel Xeon).", "rev-vdW-DF2 relaxation of a slab in our DFT code (96 atoms): 58 s on 16 vCPUs (AMD EPYC).", "rev-vdW-DF2 single point on a slab in our DFT code, with a search for lower electronic states, 3 runs (96 to 106 atoms): 37 to 764 s each on 16 vCPUs (AMD EPYC).", "r²SCAN+rVV10 single point on a slab in our DFT code, with a search for lower electronic states, 2 runs (96 to 106 atoms): 276 to 303 s each on 16 vCPUs (AMD EPYC).", "optB88-vdW single point on a slab in our DFT code, with a search for lower electronic states, 2 runs (96 to 106 atoms): 70 to 271 s each on 16 vCPUs (AMD EPYC, Intel Xeon).", "RPBE single point on a slab in our DFT code, with a search for lower electronic states, 2 runs (96 to 106 atoms): 52 to 241 s each on 16 vCPUs (AMD EPYC, Intel Xeon).", "searches for saddles and their ends with a learned potential, and not DFT (106 atoms): 12 s on one shared H100.", "rev-vdW-DF2 force constants of an adsorbate by finite differences in our DFT code, 2 runs (106 atoms): 869 to 1,760 s each on 16 vCPUs (AMD EPYC)."]}